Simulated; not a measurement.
{"formula": "AgFeS2", "space_group": "I-42d", "property": "lattice thermal conductivity", "of": {"temperature_K": 300}, "method": {"name": "the phonons' Boltzmann equation with three-phonon, four-phonon and isotope scattering but none by spins, and wave-like tunnelling between branches, on forces from r²SCAN", "program": "The DFT code, phono3py 4.13 and FourPhonon 1.3, with our own scripts for the force constants", "known_error": "In our test of r²SCAN near 300 K on 7 crystals with such strongly damped phonons, it was typically a factor of 1.4 from the measured value, and mostly too low. None of those was a metal or a magnet, or held hydrogen."}, "notes": ["The conductivity is a mean over directions, for the perfect lattice as it is at 0 K, whether or not that survives to this temperature.", "The force constants were fitted to the forces in 140 randomly displaced supercells, with Born charges found by perturbation theory with PBEsol+U, on the crystal as relaxed in that, with a U of 3.5 eV on Fe.", "The forces are those of the antiferromagnetic state that was calculated, at 0 K. Heat that the spins carry is left out, and so is their scattering of phonons. That scattering would lower the lattice's part, above all where the spins are disordered. In our test at 300 K, MnF₂, MnO and MnTe, and NiO and Fe₂O₃ with a U, came out at 0.7 to 1.4 times their measured conductivities, but Cr₂O₃ at 3.4 times.", "The strongest bonds set the cubic forces' share, which says little of a loosely held atom.", "The carriers' medians are weighted by the heat that each mode carries, and that of the free path needn't be the product of the other two. These medians follow whichever modes still carry the heat, so more scattering can raise them.", "Branches are counted from the lowest at each wavevector.", "The phonons' mesh has 1,210 wavevectors, and a listed mode's share of the heat is that of all its equivalent wavevectors together. The modes nearest Γ also stand for the longer waves that the mesh misses, so their shares, and those of the lowest frequencies, depend on the mesh. The four-phonon rates are sampled at random, so the lifetime and share of a mode that is scattered mostly that way can be far off.", "Tunnelling between branches is in the conductivity, and is left out of the shares of the heat and of the medians.", "The grains' walls are taken to scatter every phonon. The values by axis within one grain have the bulk crystal's tunnelling.", "The heat capacity and the diffusivity too are the vibrations' alone.", "Wavevectors q are in the reciprocal axes of the conventional cell.", "The remaining notes are on the crystal's structure and ground state.", "r²SCAN's large moments can open a gap in a chalcogenide or pnictide of Fe, Co or Ni that is really a metal, as FeSe is, though a real gap may also be over twice as wide.", "r²SCAN can choose the wrong magnetic order, or give one to a crystal that really has none."], "caution": "Some of these results are doubtful; see the notes after them.", "structure": {"cell": {"a": 5.653, "c": 10.398}, "sites": [["Ag", "4a", 0, 0, 0], ["Fe", "4b", 0, 0, 0.5], ["S", "8d", 0.2947, 0.25, 0.125]], "relaxed_in": "r²SCAN", "starting_structure": "a measured one from the Crystallography Open Database"}, "values": {"conductivity_W_per_m_K": 1.2, "conductivity_by_axis_W_per_m_K": {"a": 1.2, "b": 1.2, "c": 1.1}, "isotopically_pure_conductivity_W_per_m_K": 1.2, "conductivity_in_100_nm_grains_W_per_m_K": 0.83, "conductivity_by_axis_within_one_100_nm_grain_W_per_m_K": {"a": 0.86, "b": 0.86, "c": 0.77}, "frequency_below_which_heat_is_carried_in_100_nm_grains_cm-1": {"50%": 33, "90%": 120}, "percent_of_heat_by_the_lowest_three_branches_in_100_nm_grains": 62, "lattice_thermal_diffusivity_mm2_per_s": 0.66, "isochoric_heat_capacity_MJ_per_m3_K": 1.82, "heat_carriers": {"median_free_path_nm": 33, "median_speed_km_per_s": 1.6, "median_lifetime_ps": 18, "percent_of_heat_capacity_that_carries_half_the_heat": 0.35}, "frequency_below_which_heat_is_carried_cm-1": {"50%": 25, "90%": 105}, "percent_of_heat_by_frequency_cm-1": {"0 to 20": 33, "20 to 40": 39, "40 to 60": 12, "60 to 80": 4, "80 to 100": 2, "100 to 120": 4, "120 to 140": 2, "over 140": 5}, "percent_of_heat_by_branch": {"1": 27, "2": 29, "3": 18, "4": 3, "5": 4, "6": 4, "7 to 24": 14}, "modes_that_carry_the_most_heat": [{"branch": 2, "at": "q = (1/11, 0, 0)", "equivalent_wavevectors": 4, "frequency_cm-1": 11, "speed_km_per_s": 1.9, "lifetime_ps": 180, "percent_of_heat": 8.8}, {"branch": 3, "at": "q = (1/11, 0, 0)", "equivalent_wavevectors": 4, "frequency_cm-1": 23, "speed_km_per_s": 4.2, "lifetime_ps": 26, "percent_of_heat": 5.8}, {"branch": 1, "at": "q = (1/11, 0, 1/5)", "equivalent_wavevectors": 8, "frequency_cm-1": 13, "speed_km_per_s": 1.5, "lifetime_ps": 99, "percent_of_heat": 5.6}, {"branch": 3, "at": "q = (0, 0, 1/5)", "equivalent_wavevectors": 2, "frequency_cm-1": 25, "speed_km_per_s": 3.6, "lifetime_ps": 52, "percent_of_heat": 5.5}, {"branch": 2, "at": "q = (1/11, 0, 1/5)", "equivalent_wavevectors": 8, "frequency_cm-1": 18, "speed_km_per_s": 2.0, "lifetime_ps": 40, "percent_of_heat": 3.9}, {"branch": 1, "at": "q = (1/11, 1/11, 1/5)", "equivalent_wavevectors": 8, "frequency_cm-1": 16, "speed_km_per_s": 1.5, "lifetime_ps": 69, "percent_of_heat": 3.3}, {"branch": 3, "at": "q = (1/11, 0, 1/5)", "equivalent_wavevectors": 8, "frequency_cm-1": 33, "speed_km_per_s": 3.1, "lifetime_ps": 12, "percent_of_heat": 3.0}, {"branch": 1, "at": "q = (1/11, 0, 0)", "equivalent_wavevectors": 4, "frequency_cm-1": 10, "speed_km_per_s": 1.9, "lifetime_ps": 56, "percent_of_heat": 2.6}], "heat_capacity_weighted_anharmonic_linewidth_percent_of_frequency": 4.8, "cubic_forces_at_classical_thermal_displacements_percent_of_harmonic": 25, "four_phonon_percent_of_heat_carrying_phonons_scattering": 32, "tunnelling_percent_of_conductivity": 10}, "ground_state": {"method": "r²SCAN", "program": "dft", "energy_above_hull_meV_per_atom": 0, "magnetic_order": "antiferromagnetic"}, "notes_on_the_results": {"notes": ["The conductivity would be 49% higher without four-phonon scattering, and unchanged in the relaxation-time approximation.", "Our own correction for the longest sound waves, which phono3py's mesh samples poorly, gives 16% of the conductivity.", "Tunnelling isn't calculated again for the mean values without four-phonon scattering, with one isotope of each element and in grains, but is held at 0.12 W/(m K).", "By the fitted force constants, the lowest optical mode at Γ is 40 cm⁻¹, moving the atoms mostly perpendicular to c, with 81% of its kinetic energy on Ag and 15% on S; and the lowest mode of the waves that double the cell, at q = (1/2, 0, 1/2), is 33 cm⁻¹, with 71% of its kinetic energy on Ag, 17% on S and 12% on Fe. Under 40 cm⁻¹ the fit can be off by tens of cm⁻¹, and can hide a weak instability.", "At 300 K its phonons are strongly damped. Heat then also shifts their frequencies, which is left out, and can change the value by a third or more.", "A separate calculation of its harmonic spectrum, by frozen waves, found no imaginary mode at its own wavevectors."]}, "run_times": {"this_property": ["Drawing of randomly displaced supercells: 1 s on 4 vCPUs (AMD EPYC).", "r²SCAN single point, 144 runs (spin-polarised): from 9 s (24 atoms, 12 k-points) to 44 s (40 atoms, 12 k-points) on 16 vCPUs, summing to 48 min.", "PBEsol+U single point, 2 runs (8 atoms, spin-polarised): 5 s (75 k-points) and 9 s (245 k-points) on 4 vCPUs (Intel Xeon 6975P-C).", "PBEsol+U relaxation (8 atoms, 75 k-points, spin-polarised, 5 steps): 15 s on 4 vCPUs (Intel Xeon Platinum 8124M).", "PBEsol+U single point with band energies (8 atoms, 245 k-points, bands at 85 k-points, spin-polarised): 9 s on 16 vCPUs (AMD EPYC).", "PBEsol+U single point with band energies (8 atoms, 245 k-points, bands at 46 k-points, spin-polarised): 21 s on 4 vCPUs (Intel Xeon Platinum 8488C).", "PBEsol+U DFPT permittivity and Born charges with their ground state (8 atoms, 147 k-points, 256-point k-mesh for the field's response in a reduced basis, 2,400-point k-mesh for the sum of the electric susceptibility, spin-polarised): 5.1 min on 16 vCPUs (AMD EPYC).", "phono3py and FourPhonon, phonon Boltzmann transport with three-phonon scattering and randomly sampled four-phonon processes, after a fit of force constants to given forces (8 atoms, 1,210 three-phonon q-points): 3.4 min on 16 vCPUs (AMD EPYC).", "Together these used 15 vCPU-hours."]}}